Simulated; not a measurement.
{"formula": "Fe2Zn11", "space_group": "I-43m", "property": "magnetic ground state among collinear orders", "method": {"name": "r²SCAN", "program": "dft", "known_error": "On metals of V to Ni other than oxides and halides in our tests, it told rightly whether a magnet has a net moment or is an antiferromagnet in 82 of 96, made strong magnets' net moments 14% too large on average, and gave moments to 13 of 22 that have no magnetic order. Its competing phases and elements may have used any of our builds. Put on one zero, their energies agreed within 0.13 meV per atom in nine of ten, but about one magnetic run in fifty ended in another state."}, "notes": ["The moments are spins alone, and a site's is that within a sphere whose radius is about 0.4 of its atom's shortest bond.", "A label such as Zn1 counts that element's sites, in the structure's order.", "Moments that are too large can reverse the polarisation's sign, as they do in iron.", "r²SCAN puts the magnetic metals Cr, Fe and Co too low in energy beside many of their compounds, so one that has been made can seem unstable, most of all where that element is among its competing phases.", "In our tests r²SCAN made most magnetic metals' net moments too large, a few by over half. A weak moment can be several times too large, and even a large one may not be real."], "caution": "Some of these results are doubtful; see the notes after them.", "structure": {"cell": {"a": 8.911}, "sites": [["Fe", "8c", 0.1727, 0.1727, 0.1727], ["Zn", "8c", 0.3927, 0.3927, 0.3927], ["Zn", "12e", 0.3546, 0, 0], ["Zn", "24g", 0.1909, 0.1909, 0.456]], "relaxed_in": "r²SCAN", "starting_structure": "a guess, made by putting other elements into another crystal's structure, and relaxing or resizing it with learned potentials"}, "values": {"magnetic_order": "ferromagnetic", "kind_of_order_is_decided_in_this_method": false, "net_moment_μB_per_formula_unit": 3.66, "magnetisation_T": 0.24, "site_moments_μB": {"Fe": 2.21, "Zn1": -0.03, "Zn2": -0.03, "Zn3": -0.05}, "spin_polarisation_at_fermi_level_percent": -73, "list_of_orders": [{"order": "parallel spins", "energy_meV_per_magnetic_atom": 0}, {"order": "spins opposed in none of the Fe–Fe pairs at 4.35 Å and all at 4.86 Å", "energy_meV_per_magnetic_atom": 7.9}, {"order": "spins opposed in half of the Fe–Fe pairs at 4.35 Å and 7/12 at 4.86 Å", "energy_meV_per_magnetic_atom": 16.1}, {"order": "spins opposed in none of the Fe–Fe pairs at 4.35 Å and half at 4.86 Å", "energy_meV_per_magnetic_atom": 16.7}]}, "ground_state": {"method": "r²SCAN", "program": "dft", "energy_above_hull_meV_per_atom": 13}, "notes_on_the_results": {"notes": ["By their coarse meshes of k-points, the list's energies can be several meV off.", "The polarisation is averaged over about 0.1 eV, and is negative since it favours the minority spin.", "The magnetic order is undecided, since the lowest states are too close to rank with confidence. One of them has opposed spins and no net moment, and the values are for another.", "This is the lowest state found from 13 collinear starts. The list's distances and energies, per Fe, are from rougher runs with fewer k-points, on the structure relaxed from parallel spins. With the two compared states relaxed and with the full k-points, the best other state lies 4.0 meV per Fe higher. The list leaves out further states, from +19.8 up."]}}